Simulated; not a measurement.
{"formula": "AgZnF6", "space_group": "P-31c", "property": "magnetic ground state among collinear orders", "method": {"name": "r²SCAN", "program": "dft", "known_error": "On insulators without a U in our tests, it told rightly whether a magnet has a net moment or is an antiferromagnet in 124 of 135, missed measured ordered moments by 0.4 μB on average, and gave an order to 9 of 22 that really have none. Its competing phases and elements may have used any of our builds. Put on one zero, their energies agreed within 0.13 meV per atom in nine of ten, but about one magnetic run in fifty ended in another state."}, "notes": ["The moments are spins alone, and a site's is that within a sphere whose radius is about 0.4 of its atom's shortest bond."], "caution": "Some of these results are doubtful; see the notes after them.", "structure": {"cell": {"a": 4.95, "c": 9.388}, "sites": [["Ag", "2b", 0, 0, 0], ["Zn", "2c", "1/3", "2/3", 0.25], ["F", "12i", 0.0171, 0.3345, 0.1249]], "relaxed_in": "r²SCAN", "starting_structure": "a calculated one from the Alexandria database"}, "values": {"magnetic_order": "antiferromagnetic", "kind_of_order_is_decided_in_this_method": true, "net_moment_μB_per_formula_unit": 0.0, "site_moments_μB": {"Ag": [0.39, -0.39], "F": [0.18, -0.18, 0.03, -0.03]}, "list_of_orders": [{"order": "parallel spins (0.5 μB on Ag)", "energy_meV_per_magnetic_atom": 0}, {"order": "spins opposed in none of the Ag–Ag pairs at 4.67 Å and 1/3 at 4.96 Å (0.5 μB on Ag)", "energy_meV_per_magnetic_atom": 16.0}, {"order": "spins opposed in half of the Ag–Ag pairs at 4.67 Å and none at 4.96 Å", "energy_meV_per_magnetic_atom": 18.2}, {"order": "spins opposed in all of the Ag–Ag pairs at 4.67 Å and 2/3 at 4.96 Å", "energy_meV_per_magnetic_atom": 35}, {"order": "the ground state's order (spins opposed in none of the Ag–Ag pairs at 4.67 Å and 2/3 at 4.96 Å)", "energy_meV_per_magnetic_atom": 36}]}, "ground_state": {"method": "r²SCAN", "program": "dft", "energy_above_hull_meV_per_atom": 7}, "notes_on_the_results": {"notes": ["By their coarse meshes of k-points, the list's energies can be several meV off.", "Spins are parallel out to 4.69 Å, and opposed in 2/3 of the Ag–Ag pairs at 4.95 Å and in 2/3 at 6.82 Å. The spins form alternating (100) layers, 4.3 Å apart.", "This is the lowest state found from 13 collinear starts. The list's distances and energies, per Ag, are from rougher runs with fewer k-points, on the structure to which parallel spins first relaxed. With the two compared states relaxed and with the full k-points, this state lies 6.3 meV per Ag below parallel spins. The list leaves out further states, from +36 up.", "The starting structure's symmetry leaves electrons in a partly filled degenerate level, which this order's lower symmetry splits. Parallel spins weren't found with the same distortion, so the small difference between the two may hold more than a coupling of the spins.", "In its magnetic order, a distortion strains the crystal by up to 1.2% and shifts atoms by up to 0.09 Å, which is averaged out in the structure that is given. Before that averaging, Ag has 6 F (2 at 1.94, 2 at 1.96 and 2 at 2.10 Å).", "Without a U, the gap in r²SCAN of a compound with moments on an open d shell can be several times too narrow."]}}